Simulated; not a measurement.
{"formula": "Mn3Rh", "space_group": "Pm-3m", "property": "surface energy and work function", "of": {"face": "(1 0 0)", "terminations": ["MnRh, with 2 Mn at 1.94 Å beneath it as cut", "2 Mn, with MnRh at 1.94 Å beneath it as cut"]}, "method": {"name": "r²SCAN on a slab", "program": "dft", "known_error": "In our r²SCAN tests on four faces of Fe and Ni, work functions were 0.25 to 1.0 eV too low, and Fe's mean surface energy matched measurement; other magnets' are untested."}, "notes": ["The slab was started in the crystal's magnetic order, and no other was tried at the face.", "The surface stress is rough: in our test on one face of a metal, it went from 0.8 to 1.9 N/m with the mesh and the thickness.", "The moments are sizes, for each element's outermost atoms, however deep those lie. Each is within a sphere whose radius is about 0.4 of its atom's shortest bond, so a change in that bond at the face changes the value by that alone.", "The cut breaks 27.6 Mn–Mn (2.69 to 2.74 Å) and 27.6 Mn–Rh (2.69 to 2.74 Å) bonds per nm², for the two new faces together.", "The slab's two sides differ, so its energy and stress are their means, and any pair of numbers is in the order of the terminations.", "The slab is bare and stoichiometric. A learned potential (PET-OMat) chose its cut and starting positions, from which r²SCAN relaxed it, with its middle held. A reconstruction may have been missed, and no other thickness was tried.", "The remaining notes are on the crystal's structure and ground state.", "r²SCAN can give a metal moments that are too large, or that the real one lacks, and can choose the wrong order.", "r²SCAN's large moments on Mn made several metals' volumes over 5% too large in our tests."], "caution": "The crystal's structure or ground state is in some doubt; see the notes after the results.", "values": {"mean_surface_energy_J_per_m2": 1.99, "work_function_eV": [4.34, 4.28], "mean_tensile_surface_stress_averaged_over_directions_N_per_m": 0.8, "outer_atoms_move_out_from_slab_middle_A": [{"Mn": 0.2, "Rh": -0.1}, {"Mn": {"least": -0.1, "greatest": 0.04}}], "moment_within_spheres_of_topmost_atoms_μB": [{"Mn": 4.26}, {"Mn": 4.05}], "their_moment_within_spheres_in_the_crystal_μB": [{"Mn": 3.75}, {"Mn": 3.8}]}, "structure": {"cell": {"a": 3.83}, "sites": [["Mn", "3c", 0, 0.5, 0.5], ["Rh", "1a", 0, 0, 0]], "relaxed_in": "r²SCAN", "starting_structure": "a measured one from the Crystallography Open Database", "slab": {"atoms": 12, "thickness_A": 11.6, "surface_cell": {"a": 3.74, "b": 3.87, "gamma": 90.0}}}, "ground_state": {"method": "r²SCAN", "program": "dft", "energy_above_hull_meV_per_atom": 0, "magnetic_order": "ferrimagnetic"}, "notes_on_the_results": {"notes": ["The remaining notes are on the crystal's structure and ground state.", "A non-collinear magnetic order, of which none was calculated, is likely to be lower.", "In its magnetic order, a distortion strains the crystal by up to 2.4%, which is averaged out in the structure that is given."]}, "run_times": {"this_property": ["The learned potential PET-OMat, first guess at the structure, which DFT may not use (4 atoms): 11 s on 4 vCPUs (AMD EPYC).", "The learned potential PET-OMat, screening and relaxations of candidate slabs, 3 runs (at most 96 atoms): from 27 s (1 face) to 92 s (8 faces) on 16 vCPUs, summing to 2.6 min.", "r²SCAN relaxation in a fixed cell, 4 runs (spin-polarised, cell with vacuum, 5 steps): from 30 s (12 atoms, 100 k-points) to 61 s (32 atoms, 35 k-points) on 16 vCPUs (AMD EPYC), summing to 2.8 min.", "r²SCAN single point, 5 runs (spin-polarised): from 30 s (12 atoms, 210 k-points, cell with vacuum) to 87 s (32 atoms, 80 k-points, cell with vacuum) on 16 vCPUs (AMD EPYC), summing to 4.0 min.", "r²SCAN single point, 3 runs (4 atoms, spin-polarised): from 41 s (3,570 k-points) to 61 s (3,600 k-points) on 4 vCPUs (AMD EPYC), summing to 2.6 min.", "Together these used 2.7 vCPU-hours.", "These runs were for 4 cuts of its faces together."]}}